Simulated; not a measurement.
{"formula": "Ti3GeC2", "space_group": "P6_3/mmc", "property": "the optical frequencies, with the atoms that move in each", "method": {"name": "lattice dynamics at Γ, starting from the crystal as relaxed in r²SCAN", "program": "our DFT code", "run_in": "r²SCAN", "as_run": ["Our DFT code calculated the vibrations at Γ by perturbation theory in r²SCAN, for the relaxed crystal."], "in_general": "The harmonic frequencies at the zone centre of the primitive cell are calculated in the ground state's own method and magnetic order, for a metal or an insulator. They leave out the longitudinal shift, anharmonicity and the rest of the zone, so they can't show that a crystal is stable. Against 15 or more crystals' measurements, r²SCAN's and HSE06's highest frequency was typically 2 or 3% off, more if soft. Our DFT code gives the force constants, or VASP the forces on displaced atoms, from which our own scripts take them. The scripts impose the crystal's symmetry and the acoustic sum rule, and find the modes."}, "notes": ["Our DFT code calculated the vibrations at Γ by perturbation theory in r²SCAN, for the relaxed crystal."], "values": {"lowest_optical_vibration_at_Γ_in_cm⁻¹": 85, "highest_vibration_at_Γ_without_the_longitudinal_shift_in_cm⁻¹": 676}, "structure": {"cell": {"a": 3.09, "c": 17.803}, "sites": [["Ti", "2a", 0, 0, 0], ["Ti", "4f", "1/3", "2/3", 0.1328], ["Ge", "2b", 0, 0, 0.25], ["C", "4f", "1/3", "2/3", 0.572]], "relaxed_in": "r²SCAN", "starting_structure": "a calculated one from the Materials Project"}, "notes_on_the_results": {"notes": ["Optical vibrations at Γ in cm⁻¹, each with the element that has the largest share of its kinetic energy: 85 (×2, 86% Ti), 90 (×2, 89% Ge), 124 (×2, 69% Ge), 132 (87% Ti), 157 (75% Ge), 183 (×2, 93% Ti), 184 (×2, 82% Ti), 241 (66% Ge), 272 (×2, 99% Ti), 274 (×2, 100% Ti), 276 (94% Ti), 299 (72% Ti), 399 (97% Ti), 408 (92% Ti), 562 (84% C), 567 (83% C), 615 (×2, 93% C), 616 (×2, 86% C), 616 (×2, 86% C), 618 (×2, 93% C), 665 (95% C), 676 (94% C).", "Each element's frequency in cm⁻¹, if one of its atoms moved in every primitive cell, all in step, with the other atoms held, as a root mean square over sites and directions: Ti 279, Ge 147 and C 587. That leaves out the forces between an atom and its own copies, the nearest 3.1 Å away, so an atom that moved alone could be far faster. The root mean square of all the frequencies at Γ, with the three acoustic ones as zero, is 396 cm⁻¹."]}, "run_times": {"this_calculation": ["Our DFT code, r²SCAN DFPT Γ-point phonons with their ground state (12 atoms, 768 k-points): 7.5 min on 16 vCPUs (AMD EPYC)."]}}